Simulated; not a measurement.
{"formula": "Tl2Mn2SnS6", "space_group": "C2/m", "property": "plasma frequency and Fermi velocity", "method": {"name": "r²SCAN", "program": "The DFT code and BoltzTraP2 26.3.1", "known_error": "In our tests on 28 metals, its plasma frequencies missed the measured ones by 13% in the median and were mostly too high, most of all in the magnets Fe and FeSn, at 1.7 and 2.6 times the measured."}, "notes": ["BoltzTraP2 interpolated the bands from 592 irreducible k-points. The sums over the Fermi surface are at 300 K, without spin–orbit coupling. The plasma frequency is Drude's, unscreened. All electrons are taken to have one mean free path λ, which isn't calculated. Correlations that make electrons heavier are left out.", "These are the figures of the magnetic order that is given, and can change much with that order.", "The remaining notes are on the crystal's structure and ground state.", "Without a U, r²SCAN can turn an insulating sulfide or selenide with moments into a metal, as r²SCAN did GaV₄S₈ in our tests, though most such metals had no gap in HSE06 either.", "r²SCAN can give a metal moments that are too large, or that the real one lacks, and can choose the wrong order."], "structure": {"cell": {"a": 6.243, "b": 10.978, "c": 7.759, "beta": 104.38}, "sites": [["Tl", "4g", 0, 0.1631, 0], ["Mn", "4h", 0, 0.3321, 0.5], ["Sn", "2c", 0, 0, 0.5], ["S", "4i", 0.285, 0, 0.3157], ["S", "8j", 0.2332, 0.1709, 0.6821]], "relaxed_in": "r²SCAN", "starting_structure": "a calculated one from the Alexandria database"}, "values": {"plasma_frequency_eV": 1.89, "rms_fermi_velocity_1e5_m_per_s": 3.01, "resistivity_times_mean_free_path_1e-16_ohm_m2": 44.9, "lowest_plasma_frequency_eV": 1.25, "highest_plasma_frequency_eV": 2.53, "resistivity_times_mean_free_path_along_best_axis_1e-16_ohm_m2": 28.3, "resistivity_times_mean_free_path_along_worst_axis_1e-16_ohm_m2": 80.7, "spin_polarisation_of_current_percent": 100}, "ground_state": {"method": "r²SCAN", "program": "dft", "energy_above_hull_meV_per_atom": 27, "magnetic_order": "ferromagnetic"}, "notes_on_the_results": {"notes": ["The plasma frequency is 2.53 eV along [10−1], 1.67 along b and 1.25 at 13° from [101], with a root mean square of 1.89.", "The resistivity times λ is 28.3 × 10⁻¹⁶ Ω m² at 2° from [10−1], 52.1 along b and 80.7 at 14° from [101], with a harmonic mean of 44.9.", "The mean plasma frequency is 1.89 eV for the majority spin and 0.00 eV for the minority spin, which add in squares. In these sums the two spins have 0.35 and 0.00 states per eV and atom. With one relaxation time, the current's spin polarisation is 100%, in favour of the majority spin."]}, "run_times": {"this_property": ["r²SCAN single point with band energies, 5 runs (11 atoms, 480 k-points, spin-polarised): from 26 s (bands at 98 k-points) to 2.1 min (bands at 320 k-points) on 16 vCPUs, summing to 5.2 min.", "BoltzTraP2, band interpolation and Boltzmann transport, 3 runs (11 atoms, 6 bands): from 3 s (98 irreducible k-points) to 3 s (592 irreducible k-points) on 4 vCPUs (AMD EPYC), summing to 9 s.", "Together these used 83 vCPU-minutes."]}}